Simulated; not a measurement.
{"formula": "CuGePSe", "space_group": "R3m", "property": "relaxed structure and formation energy", "method": {"name": "r²SCAN", "program": "dft", "known_error": "On compounds other than oxides and halides in our tests, it missed measured formation enthalpies by 0.06 eV per atom and volumes by 1.6% on average. Its competing phases and elements may have used any of our builds. Put on one zero, their energies agreed within 0.13 meV per atom in nine of ten, but about one magnetic run in fifty ended in another state."}, "notes": ["A learned potential took the relaxation's first steps, and DFT finished it. No distortion of lower symmetry was looked for, except any that an order of spins or orbitals brings, so the crystal may be unstable against one.", "The hull is built from a list of measured and predicted phases of these elements, in the same method. Most of those were relaxed by a learned potential and then loosely by DFT, which in a few left the potential's cell as it was.", "In our tests the cohesive energies of 22 transition metals missed by 0.4 eV per atom on average, and a compound carries its elements' errors in proportion.", "The states at the Fermi level are averaged over about 0.1 eV.", "Our list of phases has no other structure of this formula, so none was compared.", "The relaxed crystal is itself among the listed phases, one from the Materials Project.", "r²SCAN puts Cu's and Ag's filled d levels too high, so such a compound's gap is typically 0.6 to 1.1 eV too narrow, and can close."], "values": {"formation_energy_eV_per_atom": -0.2, "energy_above_hull_meV_per_atom": 24, "cohesive_energy_eV_per_atom": 3.62, "band_gap_eV": 0.0, "states_at_fermi_level_per_eV_per_atom": 0.12, "unenhanced_sommerfeld_coefficient_mJ_per_K2_per_mol_of_atoms": 0.28, "density_g_per_cm3": 5.02, "volume_Å3_per_atom": 20.34, "magnetic_order": "none", "dimensions_of_bonding": 3, "is_polar": true, "nearest_neighbours_Å": {"Cu–P": 2.2, "Ge–Se": 2.36}, "neighbours": {"Cu": "1 P at 2.20 Å and 3 Se at 2.37 Å [CuPSe₃ tetrahedron]", "Ge": "1 Se at 2.36 Å and 3 P at 2.42 Å [GeSeP₃ tetrahedron, angles 105 to 113°]", "P": "1 Cu at 2.20 Å and 3 Ge at 2.42 Å", "Se": "1 Ge at 2.36 Å and 3 Cu at 2.37 Å"}, "shortest_distances_of_other_pairs_Å": {"Cu–Cu": 3.85, "Ge–Ge": 3.85, "Cu–Ge": 3.86}, "lowest_mixture_of_other_formulas": [{"formula": "CuGe2P3", "space_group": "Cc", "share_of_atoms": 0.5, "formation_energy_eV_per_atom": -0.142, "structure_is_from": "Alexandria"}, {"formula": "Cu5Ge2Se7", "space_group": "C2", "share_of_atoms": 0.467, "formation_energy_eV_per_atom": -0.311, "structure_is_by_analogy": true}, {"formula": "GeSe2", "space_group": "P2_1/c", "share_of_atoms": 0.025, "formation_energy_eV_per_atom": -0.317, "structure_is_from": "the Materials Project"}, {"formula": "Ge", "share_of_atoms": 0.008}], "energy_above_that_mixture_meV_per_atom": 24}, "structure": {"cell": {"a": 3.845, "c": 19.057}, "sites": [["Cu", "3a", 0, 0, 0], ["Ge", "3a", 0, 0, 0.4991], ["P", "3a", 0, 0, 0.1153], ["Se", "3a", 0, 0, 0.6228]], "relaxed_in": "r²SCAN", "before_relaxation": {"source": "a calculated one from the Materials Project", "space_group": "R3m", "cell": {"a": 3.908, "c": 19.105}, "sites": [["Cu", "3a", 0, 0, 0], ["Ge", "3a", 0, 0, 0.5002], ["P", "3a", 0, 0, 0.117], ["Se", "3a", 0, 0, 0.6255]]}}, "notes_on_the_results": {"notes": ["Through its 1 P and 3 Se, Cu shares corners with 6 Cu (Cu–Se–Cu 108°) and 6 Ge. Through its 3 P and 1 Se, Ge shares corners with 6 Cu and 6 Ge (Ge–P–Ge 105°).", "The formation energy is relative to fcc Cu, diamond Ge, black P (measured enthalpies usually start from red P or else from white P, which lies higher) and trigonal Se.", "No moments survive from a start with parallel spins.", "It has no gap, as the valence and conduction bands overlap, by at least 0.33 eV."]}, "run_times": {"relaxation_and_ground_state": ["r²SCAN single point, 3 runs (4 atoms): from 6 s (108 k-points, spin-polarised) to 8 s (500 k-points, spin-polarised, light settings) on 4 vCPUs, summing to 20 s.", "r²SCAN relaxation (4 atoms, 500 k-points, 5 steps): 11 s on 4 vCPUs (AMD EPYC).", "r²SCAN relaxation (4 atoms, 2,916 k-points, 6 steps): 17 s on 16 vCPUs (AMD EPYC).", "r²SCAN single point with band energies, 2 runs (4 atoms, 500 k-points): 8 s (bands at 9 k-points) and 9 s (bands at 300 k-points) on 4 vCPUs (AMD EPYC).", "r²SCAN single point with band energies (4 atoms, 500 k-points, bands at 968 k-points): 11 s on 16 vCPUs (AMD EPYC).", "Together these used 11 vCPU-minutes."]}}